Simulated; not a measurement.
{"formula": "Ca2ZnSbAs", "space_group": "P2_1/m", "property": "orbital make-up of the electronic states", "method": {"name": "r²SCAN+rVV10, with Löwdin's projections of the states", "program": "our DFT code", "known_error": "In our tests on 61 crystals, our DFT code and VASP agreed within 0.05 eV on a centre and 1 point on a share nine times in ten, but another choice of orbitals often changes a share by 10 to 60% of itself, and typically moves a centre by 0.1 eV, or by 0.3 for an early metal's d and 0.7 for a metal's p."}, "notes": ["Our DFT code projects the states on free atoms' orbitals, made orthogonal by Löwdin's method, and our own script averages over energy, so counts and shares are approximate.", "A shell's centre is the mean energy of the middle 80% of its filled states, over all its element's atoms, and its marks are the means around their 10% and 90% points. Its count includes its share of the bonds, so a formally empty shell has one too.", "In our tests against measurement (in arXiv:1505.05245 and arXiv:2007.11150), r²SCAN put the d states of Zn and Cd 1.6 to 3.2 eV too high.", "Energies are from the valence-band top, and states are counted down to −17 eV. A shell may have gaps between its marks, so its centre is a mean and needn't be a level. Weight in a distant band can pull a mark far out, and the centre too.", "The shares of the highest filled and the lowest empty state are means over any states that are degenerate with them. Those within 0.3 eV can differ, since a flatter band nearby can outweigh that state.", "The rest of the states lies in shells that aren't named, such as most elements' outer s, or in no orbital, as between the atoms. At the lowest empty state it is so large that the named shells are a poor description. Most metals' empty p shells aren't projected on, so their neighbours' counts and shares take in part of that weight.", "The empty d shell of Ca is projected on for the shares, and not for the counts.", "The d shell of Ca is wide enough to take in part of the neighbours' states, so its weight in the filled states can be too high.", "These states are calculated without spin–orbit coupling, which would split Sb 5p.", "The remaining notes are on the crystal's structure and ground state.", "Without spin–orbit coupling, a narrow gap in r²SCAN+rVV10 of a compound of Sb, Te, Hg or Tl can be too wide as well as too narrow."], "values": {"filled_shells": {"Zn 3d": {"electrons_per_atom": 10.0, "centre_eV": -7.63, "lower_mark_eV": -7.8, "upper_mark_eV": -7.5}, "Sb 5s": {"electrons_per_atom": 1.8, "centre_eV": -9.41, "lower_mark_eV": -9.9, "upper_mark_eV": -5.9}, "Sb 5p": {"electrons_per_atom": 4.8, "centre_eV": -2.32, "lower_mark_eV": -4.6, "upper_mark_eV": -1.1}, "As 4s": {"electrons_per_atom": 1.8, "centre_eV": -10.51, "lower_mark_eV": -10.9, "upper_mark_eV": -7.5}, "As 4p": {"electrons_per_atom": 4.9, "centre_eV": -2.07, "lower_mark_eV": -3.9, "upper_mark_eV": -1.0}}, "shares_within_0.3_eV_of_the_valence_band_top_percent": {"Sb 5p": 47, "As 4p": 39, "Ca 3d": 8, "Zn 3d": 2, "Sb 5s": 1, "the rest": 3}, "shares_within_0.3_eV_of_the_conduction_band_bottom_percent": {"Ca 3d": 56, "Sb 5p": 4, "As 4p": 3, "the rest": 37}, "shares_of_the_highest_filled_state_percent": {"Sb 5p": 52, "As 4p": 40, "Ca 3d": 4, "Zn 3d": 2, "the rest": 2}, "shares_of_the_lowest_empty_state_percent": {"Ca 3d": 55, "Sb 5p": 2, "As 4p": 2, "As 4s": 1, "the rest": 40}}, "structure": {"cell": {"a": 7.446, "b": 4.3, "c": 8.848, "beta": 106.04}, "sites": [["Ca", "2e", 0.1772, 0.25, 0.3967], ["Ca", "2e", 0.2219, 0.25, 0.9696], ["Zn", "2e", 0.504, 0.25, 0.7301], ["Sb", "2e", 0.706, 0.25, 0.3043], ["As", "2e", 0.8295, 0.25, 0.8222]], "relaxed_in": "r²SCAN+rVV10", "starting_structure": "a calculated one from the Alexandria database"}, "ground_state": {"method": "r²SCAN+rVV10", "program": "our DFT code", "energy_above_hull_meV_per_atom": 68, "magnetic_order": "none"}, "run_times": {"this_property": ["Our DFT code, r²SCAN+rVV10 single point with density of states, 2 runs (10 atoms, 112 k-points, 728-point k-mesh for the density of states): 28 to 30 s each on 16 vCPUs (AMD EPYC).", "Of these, the runs added for the analysis of the shells (methods run: r²SCAN+rVV10) used 7.5 vCPU-minutes.", "Of these, the runs added for the analysis of the band edges (methods run: r²SCAN+rVV10) used 8.0 vCPU-minutes.", "A calculation may also rest on runs that weren't added for it."]}}